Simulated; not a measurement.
{"formula": "SrIr2Si2", "space_group": "I4/mmm", "property": "band gap", "method": {"name": "HSE06, without phonons or spin–orbit coupling", "program": "our DFT code", "known_error": "In our tests HSE06 closed several narrow gaps, of up to 0.3 eV, and an optical one of 0.75 eV. A zero can also be false where the real crystal has a lower symmetry."}, "structure": {"cell": {"a": 4.129, "c": 10.456}, "sites": [["Sr", "2a", 0, 0, 0], ["Ir", "4d", 0, 0.5, 0.25], ["Si", "4e", 0, 0, 0.3665]], "relaxed_in": "r²SCAN", "starting_structure": "a calculated one, made by putting other elements into a structure from the Materials Project or the Crystallography Open Database and relaxing it with the learned potential PET-OMat"}, "values": {"band_gap_eV": 0.0, "band_gap_with_spin_orbit_eV": null}, "ground_state": {"method": "r²SCAN", "program": "our DFT code", "energy_above_hull_meV_per_atom": 9, "band_gap_eV": 0.0, "band_gap_with_spin_orbit_eV": 0.0, "magnetic_order": "none"}, "repeats": [{"of": "relaxation and ground state", "report": ["Where the record gives no value, any figure that this repeat has for it isn't a value either.", "VASP relaxed SrIr₂Si₂ again in r²SCAN, from our DFT code's structure but with its own starting spins, with VASP's own PAW files and energies of the elements. Our DFT code's values are in brackets.", "It has space group I4/mmm, with a = 4.129 Å (4.129 Å), c = 10.464 Å (10.456 Å), and no atom shifted by more than 0.004 Å within the cell.", "Formation energy: −0.956 eV per atom (−0.959).", "Volume: 17.84 Å³ per atom (17.83).", "Gap in HSE06: 0.00 eV (0.00).", "Gap in r²SCAN: 0.00 eV (0.00)."], "run_times": {"this_calculation": ["The learned potential PET-OMat, finite-difference Hessian to precondition DFT's relaxation, 2 runs (5 atoms): 10 to 11 s each on 4 vCPUs (AMD EPYC).", "Our DFT code, HSE06 single point with band energies (5 atoms, 32 k-points, bands at 2 k-points): 5 s on 16 vCPUs (AMD EPYC)."]}}], "notes_on_the_results": {"notes": ["HSE06 with spin–orbit coupling wasn't run, since so plain a metal would have no gap with it either.", "The remaining notes are on the crystal's structure and ground state.", "The crystal lies 9 meV per atom above another structure of this formula, one built by analogy with a form of BaIr₂Si₂, in space group P2_1/c."]}, "run_times": {"this_property": ["Our DFT code, HSE06 single point with band energies (5 atoms, 243 k-points, bands at 8 k-points): 13 s on 16 vCPUs (AMD EPYC)."]}}